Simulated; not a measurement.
{"material": "amorphous SiO₂/largely crystalline HfO₂ with an oxide layer of 75% Zr and 25% Na", "family": "dipole layers between amorphous silica and largely crystalline hafnia", "design": {"dopant": "Zr", "codopant": "Na", "share": 25}, "added_cations_1e14_per_cm2": {"Na": 1.81, "Zr": 5.44}, "method": "Learned potentials made this structure. NEP89 quenched the two films, and PET-MAD relaxed them, and then, with every mass set to 25 u, melted the middle of the stack at 5000 K, held it at 3200 K for 4.5 ps, cooled it to 1400 K in 9 ps and then to 100 K, and relaxed it. r²SCAN at 500 eV (PAW, Γ point, dipole correction) then relaxed it for up to 12 steps, towards 0.12 eV/Å. Atoms tagged 0 stayed where the potentials put them, and those tagged 2 moved as one body. The undoped stacks' and crystalline oxides' values were calculated beforehand in the DFT code, with the same PAW files. A threshold shift is the vacuum step of a blank, which is the same stack with a layer of HfO₂, less this stack's.", "check_against_measurements": "This method missed its check: for six elements, differences between mean shifts were 0.32 V off, where 0.25 was allowed and predicting no change gives 0.44. That supports a large change's direction, and not its size. The other quantities are unchecked. No measured shift was compared for Na. No measured shift was compared for Zr.", "limits": "There is no silicon channel, gate metal or fixed charge, and the layer was put at the interface by hand. The potentials have no explicit long-range electrostatics. PET-MAD's energies favour large dipoles more than r²SCAN's do, so it probably exaggerates differences between layers. The slab's free faces can set its gap. The melt's height is fixed by an assumed volume for each oxide, which the added thickness mostly repeats.", "note": "This is one small glass. Its step scatters from glass to glass by 0.6 to 1.2 V, depending on the layer, so only the mean of many is a prediction. A state's shares are as the DFT code divides it among the atoms, and another division would give other shares.", "zero_of_the_shifts": "The blank only adds HfO₂ to HfO₂, which should shift nothing, yet its vacuum step lies 0.26 ± 0.05 V from that of the stack with no layer, for an unknown cause. So the zero of these shifts is unsure by about that much, and those from the blank were mostly more negative than the measured ones.", "threshold_shift_of_all_cells_V": {"mean": -0.462, "standard_error": 0.076, "cells": 128, "mean_from_the_stack_with_no_layer": -0.198}, "r2SCAN": {"vacuum_step_hafnia_less_silica_eV": -1.194, "slab_gap_eV": 4.335, "highest_filled_state_shares": {"Si": 0.0, "O": 0.95, "Hf": 0.02, "Zr": 0.03, "Na": 0.0}, "lowest_empty_state_shares": {"Si": 0.0, "O": 0.39, "Hf": 0.6, "Zr": 0.0, "Na": 0.0}, "threshold_shift_V": 0.232, "largest_force_left_eV_per_angstrom": 0.102, "dopants": {"Na": {"effective_coordination_number": 3.72, "oxygen_bond_angstrom": 2.342, "share_of_its_oxygens_on_Si": 0.5, "share_of_its_oxygens_on_Hf": 0.5}, "Zr": {"effective_coordination_number": 4.91, "oxygen_bond_angstrom": 2.053, "share_of_its_oxygens_on_Si": 0.22, "share_of_its_oxygens_on_Hf": 0.7}}, "Si_O_Si_bridges": 44, "oxygens_on_one_Si": 8, "O_O_bonds": 0}, "structure_from_the_learned_potentials": {"cell_angstrom": [10.5, 10.5, 29.0], "elements": "Si O Si O O Si Si O Si O O O O Si O Si O O O O Si O Si O O Si Si Si O O O O Si O O Si O O O Si O O O Si O Si O O O O O O O Si Si O O O O O O O Si Si Si O Si O O Si O O Hf Hf Hf Hf Hf O O O Hf Hf O Hf Hf O O O O O O Hf O O O O O O Hf Hf O Hf O O O O O O Hf O O O Hf O Hf O Hf Hf O O O O O Hf O Hf O O O O O Hf Hf O Hf Hf O O O O O O O O O O O O O O O Zr O O O O O O Na Zr Na Zr Zr Zr Zr", "tags": "111100101001000000000101111000010101001010100010101100110001111111110011222122222111221121121212111112121112121222121121221212121221122121112122111111111111111111111", "positions_angstrom": [[7.465, 4.869, 9.133], [5.651, 4.611, 12.541], [0.846, 0.47, 12.798], [9.375, 8.362, 13.849], [0.617, 8.298, 5.801], [5.634, 7.336, 8.482], [5.169, 3.916, 11.186], [6.863, 6.361, 8.931], [0.093, 8.737, 14.821], [8.092, 10.269, 7.877], [0.619, 5.64, 5.937], [5.014, 8.085, 9.763], [3.835, 1.949, 5.311], [0.667, 4.243, 6.767], [4.625, 6.351, 7.656], [8.202, 0.136, 6.283], [4.425, 3.103, 7.552], [7.179, 9.641, 5.471], [0.771, 4.534, 8.365], [8.822, 2.155, 8.512], [4.677, 1.736, 8.391], [6.473, 3.999, 10.139], [8.435, 2.931, 7.145], [10.165, 8.545, 9.749], [4.042, 3.108, 17.717], [2.795, 5.814, 11.143], [3.644, 1.172, 11.205], [1.352, 7.004, 6.397], [7.817, 1.752, 6.16], [5.42, 7.312, 5.309], [9.778, 3.491, 6.445], [1.093, 9.807, 13.991], [3.579, 0.453, 5.954], [8.87, 3.97, 13.327], [2.006, 3.444, 6.334], [3.691, 8.655, 10.504], [9.753, 10.49, 5.803], [1.272, 7.04, 8.03], [3.358, 7.362, 11.467], [5.799, 8.831, 5.876], [4.135, 10.06, 11.234], [2.869, 7.014, 5.848], [2.268, 1.028, 12.104], [7.788, 0.97, 8.926], [6.238, 1.427, 8.715], [0.658, 9.84, 6.299], [9.041, 5.094, 9.6], [2.009, 0.063, 5.744], [8.412, 8.35, 11.55], [0.725, 9.852, 7.908], [8.276, 0.19, 10.287], [0.986, 7.412, 15.133], [3.978, 0.544, 7.532], [3.627, 3.347, 6.157], [8.771, 7.316, 12.788], [2.381, 8.88, 9.608], [5.976, 8.555, 7.469], [4.214, 4.76, 5.558], [7.401, 4.099, 7.668], [0.153, 4.013, 11.29], [7.5, 6.502, 13.309], [3.631, 1.644, 9.65], [10.234, 4.641, 12.772], [0.18, 4.884, 9.872], [9.302, 9.488, 10.792], [3.999, 4.874, 10.486], [1.001, 8.516, 8.837], [9.961, 6.233, 12.454], [4.566, 9.791, 5.393], [4.319, 6.324, 6.053], [10.444, 10.244, 11.666], [1.405, 5.94, 10.304], [7.007, 4.601, 22.159], [9.594, 2.847, 23.257], [4.344, 9.85, 23.25], [0.219, 2.695, 19.604], [9.596, 9.847, 23.255], [8.447, 1.101, 23.683], [5.598, 6.348, 21.674], [2.876, 6.35, 21.87], [1.76, 4.6, 22.161], [5.553, 6.344, 19.557], [1.576, 1.112, 20.044], [2.807, 1.268, 17.676], [9.593, 6.346, 23.257], [5.638, 4.603, 23.634], [6.679, 4.948, 15.964], [1.465, 1.439, 16.117], [0.388, 8.102, 23.623], [4.157, 6.169, 17.937], [2.245, 4.85, 16.262], [1.76, 8.101, 22.154], [4.366, 8.36, 19.253], [8.446, 4.6, 23.685], [6.882, 8.14, 15.857], [0.387, 4.596, 23.631], [9.856, 9.178, 16.201], [9.161, 6.464, 16.791], [2.73, 4.615, 18.364], [2.904, 7.984, 17.983], [4.381, 0.941, 19.173], [7.009, 8.095, 22.155], [3.947, 3.16, 14.697], [2.873, 2.852, 21.873], [6.8, 1.207, 20.018], [8.982, 3.102, 18.715], [6.697, 8.061, 20.131], [0.349, 2.842, 21.675], [5.355, 2.869, 19.469], [8.128, 6.346, 21.863], [9.712, 0.792, 19.252], [5.595, 2.858, 21.674], [7.011, 1.1, 22.156], [2.873, 9.851, 21.862], [0.558, 9.818, 19.529], [5.636, 1.102, 23.622], [3.07, 4.81, 14.408], [5.738, 9.859, 19.555], [8.447, 8.093, 23.683], [4.118, 4.518, 19.85], [8.123, 2.852, 21.869], [3.197, 8.104, 23.68], [6.66, 4.576, 19.837], [4.344, 2.852, 23.26], [1.627, 8.087, 20.049], [1.758, 1.1, 22.156], [9.722, 8.344, 18.967], [3.197, 1.099, 23.681], [9.099, 5.534, 19.234], [0.346, 9.851, 21.67], [5.638, 8.101, 23.626], [8.342, 8.287, 17.193], [8.081, 4.756, 17.716], [3.196, 4.604, 23.691], [4.346, 6.351, 23.259], [0.134, 6.555, 19.6], [5.596, 9.846, 21.667], [9.644, 4.058, 16.361], [4.66, 2.394, 11.686], [6.605, 2.771, 17.747], [0.353, 6.346, 21.676], [4.257, 0.837, 16.342], [0.387, 1.095, 23.629], [8.12, 9.848, 21.873], [6.672, 2.586, 14.587], [0.094, 1.675, 13.518], [8.906, 1.331, 16.345], [2.55, 5.145, 12.549], [4.55, 6.097, 14.604], [3.898, 8.228, 16.353], [1.395, 6.412, 17.966], [8.091, 1.301, 18.131], [7.192, 9.884, 18.088], [0.7, 4.528, 14.152], [1.976, 9.834, 18.014], [1.552, 2.914, 18.172], [1.288, 4.651, 19.98], [6.806, 6.556, 17.976], [3.201, 9.873, 14.985], [5.484, 6.843, 16.231], [5.451, 6.955, 12.584], [10.359, 2.283, 15.426], [7.058, 4.457, 13.991], [0.386, 5.689, 16.009], [5.299, 2.485, 15.971]]}, "structure_after_r2SCAN": {"cell_angstrom": [10.5, 10.5, 29.0], "elements": "Si O Si O O Si Si O Si O O O O Si O Si O O O O Si O Si O O Si Si Si O O O O Si O O Si O O O Si O O O Si O Si O O O O O O O Si Si O O O O O O O Si Si Si O Si O O Si O O Hf Hf Hf Hf Hf O O O Hf Hf O Hf Hf O O O O O O Hf O O O O O O Hf Hf O Hf O O O O O O Hf O O O Hf O Hf O Hf Hf O O O O O Hf O Hf O O O O O Hf Hf O Hf Hf O O O O O O O O O O O O O O O Zr O O O O O O Na Zr Na Zr Zr Zr Zr", "tags": "111100101001000000000101111000010101001010100010101100110001111111110011222122222111221121121212111112121112121222121121221212121221122121112122111111111111111111111", "positions_angstrom": [[7.507, 4.887, 9.123], [5.767, 4.752, 12.524], [0.9, 0.689, 12.765], [9.483, 8.586, 13.831], [0.617, 8.298, 5.801], [5.634, 7.336, 8.482], [5.264, 4.003, 11.202], [6.863, 6.361, 8.931], [0.202, 9.005, 14.784], [8.092, 10.269, 7.877], [0.619, 5.64, 5.937], [5.054, 8.114, 9.768], [3.835, 1.949, 5.311], [0.667, 4.243, 6.767], [4.625, 6.351, 7.656], [8.202, 0.136, 6.283], [4.425, 3.103, 7.552], [7.179, 9.641, 5.471], [0.771, 4.534, 8.365], [8.822, 2.155, 8.512], [4.677, 1.736, 8.391], [6.558, 4.016, 10.154], [8.435, 2.931, 7.145], [10.263, 8.609, 9.824], [4.207, 3.576, 17.764], [2.869, 5.871, 11.124], [3.711, 1.259, 11.201], [1.352, 7.004, 6.397], [7.817, 1.752, 6.16], [5.42, 7.312, 5.309], [9.778, 3.491, 6.445], [1.188, 10.066, 13.961], [3.579, 0.453, 5.954], [8.989, 4.176, 13.412], [2.006, 3.444, 6.334], [3.728, 8.714, 10.492], [9.753, 10.49, 5.803], [1.272, 7.04, 8.03], [3.382, 7.432, 11.458], [5.799, 8.831, 5.876], [4.16, 10.131, 11.209], [2.869, 7.014, 5.848], [2.337, 1.185, 12.08], [7.788, 0.97, 8.926], [6.238, 1.427, 8.715], [0.658, 9.84, 6.299], [9.08, 5.142, 9.578], [2.009, 0.063, 5.744], [8.478, 8.477, 11.564], [0.725, 9.852, 7.908], [8.302, 0.238, 10.285], [1.114, 7.692, 15.07], [3.978, 0.544, 7.532], [3.627, 3.347, 6.157], [8.881, 7.5, 12.816], [2.454, 8.91, 9.542], [5.976, 8.555, 7.469], [4.214, 4.76, 5.558], [7.401, 4.099, 7.668], [0.182, 4.148, 11.33], [7.61, 6.702, 13.356], [3.645, 1.702, 9.648], [10.339, 4.834, 12.811], [0.222, 4.94, 9.872], [9.379, 9.6, 10.806], [4.099, 4.956, 10.483], [1.043, 8.531, 8.841], [10.067, 6.419, 12.467], [4.566, 9.791, 5.393], [4.319, 6.324, 6.053], [10.489, 10.436, 11.652], [1.485, 5.971, 10.269], [7.233, 5.12, 22.123], [9.821, 3.367, 23.222], [4.57, 10.369, 23.214], [0.401, 3.206, 19.58], [9.823, 10.366, 23.219], [8.674, 1.62, 23.647], [5.824, 6.868, 21.639], [3.102, 6.869, 21.834], [1.987, 5.12, 22.126], [5.747, 6.861, 19.513], [1.802, 1.627, 19.969], [2.936, 1.766, 17.727], [9.82, 6.866, 23.221], [5.864, 5.122, 23.598], [6.739, 5.31, 15.963], [1.653, 1.9, 16.09], [0.614, 8.622, 23.588], [4.34, 6.661, 17.897], [2.425, 5.283, 16.257], [1.987, 8.62, 22.118], [4.577, 8.862, 19.181], [8.672, 5.12, 23.65], [7.033, 8.563, 15.799], [0.613, 5.115, 23.596], [9.995, 9.525, 16.14], [9.3, 6.887, 16.75], [2.932, 5.112, 18.354], [3.095, 8.469, 17.929], [4.58, 1.444, 19.206], [7.236, 8.615, 22.12], [4.164, 3.611, 14.747], [3.1, 3.372, 21.838], [7.015, 1.695, 19.999], [9.15, 3.58, 18.727], [6.909, 8.564, 20.09], [0.575, 3.362, 21.64], [5.549, 3.357, 19.469], [8.354, 6.866, 21.828], [9.918, 1.297, 19.27], [5.821, 3.378, 21.638], [7.237, 1.62, 22.12], [3.1, 10.37, 21.826], [0.748, 10.305, 19.494], [5.863, 1.621, 23.587], [3.216, 5.2, 14.404], [5.936, 10.361, 19.525], [8.674, 8.612, 23.647], [4.336, 5.046, 19.838], [8.349, 3.371, 21.833], [3.423, 8.623, 23.645], [6.88, 5.089, 19.76], [4.57, 3.371, 23.224], [1.836, 8.594, 20.016], [1.984, 1.619, 22.12], [9.927, 8.838, 18.929], [3.423, 1.618, 23.645], [9.328, 6.018, 19.18], [0.572, 10.371, 21.634], [5.864, 8.62, 23.591], [8.454, 8.703, 17.174], [8.226, 5.207, 17.726], [3.423, 5.123, 23.655], [4.572, 6.87, 23.224], [0.338, 7.06, 19.571], [5.823, 10.365, 21.631], [9.752, 4.455, 16.349], [4.75, 2.471, 11.667], [6.79, 3.215, 17.759], [0.579, 6.865, 21.641], [4.397, 1.276, 16.436], [0.614, 1.615, 23.594], [8.346, 10.367, 21.838], [6.846, 2.853, 14.679], [0.198, 1.926, 13.48], [9.147, 1.736, 16.368], [2.617, 5.203, 12.526], [4.67, 6.526, 14.508], [4.046, 8.682, 16.279], [1.581, 6.895, 17.934], [8.3, 1.764, 18.129], [7.377, 10.365, 18.049], [0.811, 4.758, 14.192], [2.152, 10.311, 17.975], [1.688, 3.444, 18.122], [1.513, 5.16, 19.963], [6.98, 7.051, 17.917], [3.244, 10.446, 15.034], [5.618, 7.275, 16.138], [5.612, 7.148, 12.442], [10.53, 2.686, 15.358], [7.16, 4.7, 14.018], [0.519, 6.04, 16.047], [5.463, 2.893, 16.047]]}, "run_times": ["melt and quench of 2 cells with the learned potential PET-MAD, 64 runs (165 atoms): 2,110 to 6,546 s each on 4 vCPUs (AMD EPYC, Intel Xeon).", "r²SCAN relaxation, 128 runs (165 atoms): 109 to 1,124 s each on 16 vCPUs (AMD EPYC, Intel Xeon).", "HSE06 single point, 4 runs (165 atoms): 453 to 757 s each on 16 vCPUs (AMD EPYC)."]}